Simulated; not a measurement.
{"formula": "Ti3SiC2", "space_group": "P6_3/mmc", "property": "surface energy and work function", "of": {"face": "(0 0 0 1)", "terminations": ["Ti, with C at 1.10 Å beneath it as cut", "Si, with Ti at 2.03 Å beneath it as cut"]}, "method": {"name": "r²SCAN on a slab", "program": "dft", "known_error": "In our r²SCAN tests, work functions were 0.2 eV too low on average and up to 0.7 (37 faces of 16 crystals), and five elements' mean surface energies within 21% of measurement; compounds' are untested."}, "notes": ["The surface stress is rough: in our test on one face of a metal, it went from 0.8 to 1.9 N/m with the mesh and the thickness.", "The cut breaks 36.8 Ti–Si (2.70 Å) bonds per nm², for the two new faces together.", "The slab's two sides differ, so its energy and stress are their means, and any pair of numbers is in the order of the terminations.", "The slab is bare and stoichiometric. A learned potential (PET-OMat) chose its cut and starting positions, from which r²SCAN relaxed it, with its middle held. A reconstruction may have been missed, and no other thickness was tried."], "values": {"mean_surface_energy_J_per_m2": 2.77, "work_function_eV": [4.72, 5.05], "mean_tensile_surface_stress_averaged_over_directions_N_per_m": -0.2, "outer_atoms_move_out_from_slab_middle_A": [{"Ti": -0.04}, {"Si": 0.07}]}, "measured": ["Measured on Ti3SiC2 (P63/mmc): work function 5.07 eV."], "structure": {"cell": {"a": 3.067, "c": 17.68}, "sites": [["Ti", "2a", 0, 0, 0], ["Ti", "4f", "1/3", "2/3", 0.1349], ["Si", "2b", 0, 0, 0.25], ["C", "4f", "1/3", "2/3", 0.5725]], "relaxed_in": "r²SCAN", "starting_structure": "a measured one from the Crystallography Open Database", "slab": {"atoms": 24, "thickness_A": 17.7, "surface_cell": {"a": 3.07, "b": 5.31, "gamma": 90.0}}}, "ground_state": {"method": "r²SCAN", "program": "dft", "energy_above_hull_meV_per_atom": 0, "magnetic_order": "none"}, "notes_on_the_results": {"notes": ["Relaxing doubles the face's cell."]}, "run_times": {"this_property": ["The learned potential PET-OMat, first guess at the structure, which DFT may not use (12 atoms): 8 s on 4 vCPUs (AMD EPYC).", "The learned potential PET-OMat, screening and relaxations of candidate slabs, 4 runs: from 56 s (at most 200 atoms, 1 face) to 3.5 min (at most 112 atoms, 13 faces) on 16 vCPUs (Intel Xeon), summing to 6.8 min.", "r²SCAN relaxation in a fixed cell, 3 runs (cell with vacuum): from 2.7 min (24 atoms, 84 k-points, 5 steps) to 11 min (48 atoms, 36 k-points, 6 steps) on 16 vCPUs (AMD EPYC), summing to 17 min.", "r²SCAN single point, 5 runs: from 21 s (24 atoms, 792 k-points) to 3.2 min (48 atoms, 72 k-points, cell with vacuum) on 16 vCPUs, summing to 5.3 min.", "r²SCAN single point (12 atoms, 1,404 k-points): 2.3 min on 4 vCPUs (Intel Xeon).", "Together these used 8.0 vCPU-hours.", "These runs were for 3 cuts of its faces together."]}}